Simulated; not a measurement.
{"formula": "MgCo2P", "space_group": "Pnma", "property": "orbital make-up of the electronic states", "method": {"name": "r²SCAN, with Löwdin's projections of the states", "program": "our DFT code", "known_error": "In our tests on 61 crystals, our DFT code and VASP agreed within 0.05 eV on a centre and 1 point on a share nine times in ten, but another choice of orbitals often changes a share by 10 to 60% of itself, and typically moves a centre by 0.1 eV, or by 0.3 for an early metal's d and 0.7 for a metal's p."}, "notes": ["Our DFT code projects the states on free atoms' orbitals, made orthogonal by Löwdin's method, and our own script averages over energy, so counts and shares are approximate.", "A shell's centre is the mean energy of the middle 80% of its filled states, over all its element's atoms, and its marks are the means around their 10% and 90% points. Its count includes its share of the bonds, so a formally empty shell has one too.", "Energies are from the Fermi level, and states are counted down to −12 eV, or −17 for P 3p. A shell may have gaps between its marks, so its centre is a mean and needn't be a level. Weight in a distant band can pull a mark far out, and the centre too.", "Densities of states are of both spins, and are converged to about 5%, except beside narrow peaks and in dips. Those at the Fermi level are averaged over about 0.1 eV, so beside a steep edge they take in its tail.", "The rest of the states lies in shells that aren't named, such as most elements' outer s, or in no orbital, as between the atoms. Most metals' empty p shells aren't projected on, so their neighbours' counts and shares take in part of that weight.", "The remaining notes are on the crystal's structure and ground state.", "r²SCAN puts the magnetic metals Cr, Fe and Co too low in energy beside many of their compounds, so one that has been made can seem unstable, most of all where that element is among its competing phases.", "r²SCAN can give a metal moments that are too large, or that the real one lacks, and can choose the wrong order."], "caution": "The crystal's structure or ground state is in some doubt; see the notes after the results.", "structure": {"cell": {"a": 6.249, "b": 6.462, "c": 4.945}, "sites": [["Mg", "4c", 0.0094, 0.25, 0.1135], ["Co", "8d", 0.1705, 0.0503, 0.6159], ["P", "4c", 0.3752, 0.25, 0.8911]], "relaxed_in": "r²SCAN", "starting_structure": "a calculated one from the Alexandria database"}, "values": {"filled_shells": {"Co 3d": {"electrons_per_atom": 8.0, "centre_eV": -2.15, "lower_mark_eV": -4.3, "upper_mark_eV": -0.7}, "P 3p": {"electrons_per_atom": 4.1, "centre_eV": -5.48, "lower_mark_eV": -7.3, "upper_mark_eV": -2.2}}, "states_at_the_fermi_level_per_eV_per_atom": 0.34, "mean_states_per_eV_per_atom_in_ranges_from_the_fermi_level": {"−1.5 to 0 eV": 0.99, "−0.3 to 0 eV": 0.29, "0 to 0.3 eV": 0.51, "0 to 1.5 eV": 0.49}, "shares_at_the_fermi_level_percent": {"Co 3d": 75, "P 3p": 8, "the rest": 17}, "states_at_the_fermi_level_per_eV_per_atom_of_its_element": {"Co 3d": 0.51, "P 3p": 0.11}}, "ground_state": {"method": "r²SCAN", "program": "our DFT code", "energy_above_hull_meV_per_atom": 138, "magnetic_order": "antiferromagnetic"}, "notes_on_the_results": {"notes": ["Within 1.5 eV of the Fermi level the density of states, per eV and atom and averaged over about 0.1 eV, is highest (1.46) at −1.10 eV. Within 1.5 eV of the Fermi level it is lowest (0.27) at +1.40 eV.", "The remaining notes are on the crystal's structure and ground state.", "In its magnetic order, a distortion strains the crystal by up to 0.9% and shifts atoms by up to 0.03 Å, which is averaged out in the structure that is given."]}, "run_times": {"this_property": ["Our DFT code, r²SCAN single point with density of states (32 atoms, 150 k-points, 810-point k-mesh for the density of states, spin-polarised): 4.3 min on 16 vCPUs (AMD EPYC)."]}}